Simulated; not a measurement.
{"formula": "BaNd2Ti3O10", "space_group": "P2_1/m", "property": "the electronic and static permittivities, Born charges and optical vibrations at Γ", "method": {"name": "the dielectric response, starting from the crystal as relaxed in r²SCAN", "program": "our DFT code", "run_in": "r²SCAN", "as_run": ["Our DFT code calculated the response to a field and the vibrations at Γ by perturbation theory in r²SCAN, for the relaxed crystal."], "by_quantity": ["birefringence: r²SCAN, of the electrons alone, at long wavelengths; in size", "refractive index: r²SCAN, of the electrons alone, at long wavelengths"], "in_general": "Perturbation theory gives the electronic permittivity and, except in most magnets, the Born charges. Where it can't take the ground state's functional, another stands in. Harmonic vibrations give the ions' part. Against measurements, r²SCAN's electronic permittivity was typically 5% off (HSE06's 2%), at worst 31% high or 66% low, and the top frequency 3%. Across 120 crystals, r²SCAN's static permittivity was typically 4% off below 20, and 21% above. Our DFT code gives the electrons' response and force constants. A repeat uses VASP. Our own scripts take slopes where runs give only forces or Berry phases, impose symmetry and sum rules, find the modes, and apply Gonze and Lee's formulas.", "caveats": ["Our PAW files hold the 4f electrons of Nd in the core, as those of a trivalent ion, so its 4f moments and levels are left out unless a method treats that shell by name."]}, "notes": ["Our DFT code calculated the response to a field and the vibrations at Γ by perturbation theory in r²SCAN, for the relaxed crystal."], "structure": {"cell": {"a": 7.693, "b": 7.621, "c": 14.477, "beta": 97.6}, "sites": [["Ba", "2e", 0.136, 0.25, 0.5182], ["Ba", "2e", 0.6325, 0.25, 0.5477], ["Nd", "2e", 0.2297, 0.25, 0.8479], ["Nd", "2e", 0.2943, 0.25, 0.1465], ["Nd", "2e", 0.7122, 0.25, 0.8446], ["Nd", "2e", 0.8031, 0.25, 0.1475], ["Ti", "2a", 0, 0, 0], ["Ti", "2b", 0.5, 0, 0], ["Ti", "4f", 0.0704, 0.4997, 0.2913], ["Ti", "4f", 0.4239, 0.5045, 0.706], ["O", "2e", 0.0779, 0.25, 0.2848], ["O", "2e", 0.4164, 0.25, 0.7212], ["O", "2e", 0.56, 0.25, 0.2513], ["O", "2e", 0.5515, 0.25, 1.0271], ["O", "2e", 0.9331, 0.25, 0.9815], ["O", "2e", 0.9483, 0.25, 0.7523], ["O", "4f", 0.0504, 0.0429, 0.1313], ["O", "4f", 0.0893, 0.5394, 0.4116], ["O", "4f", 0.187, 0.5078, 0.7466], ["O", "4f", 0.2467, 0.0565, 0.9886], ["O", "4f", 0.3183, 0.512, 0.2714], ["O", "4f", 0.3855, -0.0045, 0.5843], ["O", "4f", 0.4907, 0.4615, 0.8693]], "relaxed_in": "r²SCAN", "starting_structure": "a calculated one from the Materials Project"}, "values": {"electronic_permittivity": 4.89, "static_permittivity": 95.8, "refractive_index": 2.211, "birefringence": 0.089, "lowest_optical_vibration_at_Γ_in_cm⁻¹": 43, "highest_vibration_at_Γ_without_the_longitudinal_shift_in_cm⁻¹": 878, "highest_vibration_at_Γ_with_the_longitudinal_shift_in_cm⁻¹": 881}, "notes_on_the_results": {"notes": ["Electronic permittivity ε∞, with the ions held: 5.05 along b, and from 4.66 to 4.97 in the plane of a and c, with a mean of 4.89. Well below the gap and above the vibrations, the mean gives a refractive index of 2.211, and the birefringence is 0.089.", "Born charges in e, as means over directions, with their range over an element's sites: Ba +2.99, Nd +3.88 to +3.96, Ti +5.31 to +5.95, O −2.94 to −2.39.", "Static permittivity, with the ions free and the cell held: 94.6 along b, and from 31.9 to 161 in the plane of a and c, with a mean of 95.8. Of the 91.0 that the ions add to the mean, 14.5 comes from the vibration at 46 cm⁻¹ (kinetic energy 42% Ba, 35% Nd, 12% Ti and 11% O), 13.7 from that at 54 cm⁻¹ (49% Ba, 22% Nd, 19% Ti and 11% O) and 11.1 from that at 83 cm⁻¹ (32% Nd, 24% Ba, 22% Ti and 22% O). The polar vibrations' mean frequency, weighted by what each adds and taken over inverse squares, is 71 cm⁻¹.", "Optical vibrations at Γ, without the longitudinal shift, run from 43 to 878 cm⁻¹, and number 189. The lowest one's kinetic energy is 55% Nd, 25% O and 17% Ba, and the highest one's 74% O and 26% Ti. With the field that a long polar wave brings, the highest frequency in any direction is 881 cm⁻¹."]}, "run_times": {"this_calculation": ["Our DFT code, r²SCAN DFPT Γ-point phonons, permittivity and Born charges with their ground state (64 atoms, 24 k-points, 96-point k-mesh for the field's response in a reduced basis): 97 min on 32 vCPUs (AMD EPYC)."]}}